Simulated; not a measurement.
{"formula": "InSe3", "space_group": "P1", "property": "quasiparticle band gap", "method": {"name": "G₀W₀ from r²SCAN, without phonons or spin–orbit coupling, but for the values that name the coupling", "program": "dft", "known_error": "In our tests on 16 semiconductors with heavy atoms, none an oxide, G₀W₀ from r²SCAN missed the measured band gap by 0.2 eV on average without spin–orbit coupling, and by 0.13 with it."}, "notes": ["For the gap with spin–orbit coupling, each band edge is moved as the coupling moves it in r²SCAN.", "The DFT code gives the quasiparticle levels, and our own scripts extrapolate them in plane waves and k-points and interpolate them onto a denser mesh of k-points.", "Coordinates of k are in the reciprocal axes of the conventional cell."], "caution": "Some of these results are doubtful; see the notes after them.", "values": {"band_gap_eV": 1.66, "gap_type": "indirect", "valence_top_at": "Γ", "conduction_bottom_at": "near k = (0, 0.02, 0.31)", "least_direct_gap_eV": 1.74, "least_direct_gap_at": "near k = (−0.02, 0.01, 0.29)", "numerical_error_eV": 0.06, "quasiparticle_weight_at_valence_top": 0.74, "quasiparticle_weight_at_conduction_bottom": 0.77, "gap_between_the_same_states_in_r²SCAN_eV": 0.93, "gap_between_the_same_states_with_bare_exchange_eV": 6.9, "band_gap_with_spin_orbit_eV": 1.6, "valence_top_with_spin_orbit_at": "near k = (0.03, 0.4, −0.28)", "least_direct_gap_with_spin_orbit_eV": 1.68}, "structure": {"cell": {"a": 4.08, "b": 6.962, "c": 8.953, "alpha": 69.69, "beta": 78.94, "gamma": 77.81}, "sites": [["In", "1a", 0, 0, 0], ["In", "1a", 0.4384, 0.7102, 0.3878], ["Se", "1a", 0.03, 0.6368, 0.2178], ["Se", "1a", 0.0359, 0.0206, 0.7051], ["Se", "1a", 0.2864, 0.4695, 0.6763], ["Se", "1a", 0.3289, 0.1021, 0.3473], ["Se", "1a", 0.3964, 0.2156, 0.0603], ["Se", "1a", 0.8138, 0.7211, 0.724]], "relaxed_in": "r²SCAN+rVV10", "starting_structure": "a calculated one from the Alexandria database"}, "ground_state": {"method": "r²SCAN+rVV10", "program": "dft", "energy_above_hull_meV_per_atom": 63, "band_gap_eV": 0.9, "magnetic_order": "none"}, "notes_on_the_results": {"notes": ["G₀W₀ starts from r²SCAN without rVV10, whose gap on this structure is 0.93 eV.", "At their nearest, the two edges' k-points lie 0.23 Å⁻¹ apart.", "In r²SCAN+rVV10 the valence-band top is at a point near k = (0.03, 0.41, −0.25), where G₀W₀'s band is too near its own top to tell which is higher.", "On 24 k-points, with the screening and the empty bands cut off at 100 eV, G₀W₀'s gap is an unconverged 1.63 eV. Extrapolating the mesh, from 12 and 24 points, changes that by +0.01 eV. Extrapolating the basis, by runs with harder PAW files and cutoffs of up to 260 eV on a coarser mesh, and by a remainder that is fitted to higher cutoffs in small cells, changes it by +0.03 eV. An edge lies between the mesh's points, where the correction is interpolated. The numerical error is about ±0.06 eV, mostly from the basis."]}, "run_times": {"this_property": ["G₀W₀@r²SCAN quasiparticle energies with their ground state, 4 runs (8 atoms): from 14 s (4 k-points, 586 bands, 100 eV screening cutoff) to 39 s (4 k-points, 1,182 bands, 165 eV screening cutoff) on 4 vCPUs (AMD EPYC), summing to 1.8 min.", "G₀W₀@r²SCAN quasiparticle energies with their ground state, 2 runs (8 atoms): 30 s (24 k-points, 586 bands, 100 eV screening cutoff) and 30 s (4 k-points, 2,270 bands, 260 eV screening cutoff) on 16 vCPUs.", "r²SCAN+rVV10 single point with band energies, 2 runs (8 atoms, 48 k-points): 8 s (bands at 5 k-points) and 15 s (bands at 10 k-points) on 4 vCPUs.", "r²SCAN single point, 2 runs (8 atoms): 11 s (48 k-points) and 47 s (160 k-points) on 4 vCPUs (Intel Xeon).", "r²SCAN single point with band energies, 4 runs (8 atoms, 48 k-points): from 11 s (bands at 5 k-points) to 39 s (bands at 153 k-points) on 4 vCPUs, summing to 89 s.", "r²SCAN+SOC single point with band energies (8 atoms, 48 k-points, with a search for the band edges over many further k-points): 15 s on 16 vCPUs (AMD EPYC).", "Together these used 38 vCPU-minutes."]}}